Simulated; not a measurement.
{"formula": "Sc2Br2Cl", "space_group": "C2/m", "property": "spin–orbit splittings at the band edges", "method": {"name": "r²SCAN with spin–orbit coupling", "program": "dft", "known_error": "In our tests on 11 semiconductors with no atom heavier than tellurium, r²SCAN's split-off energies were typically 5% under the measured ones (in Carrier and Wei, arXiv:cond-mat/0403409), while its gaps are usually too narrow, and its spin splittings have had only one test against measurement (Sakano et al., arXiv:1205.3005)."}, "notes": ["The bands, and so the gap, were made self-consistent with spin–orbit coupling, with no atom moved.", "The crystal has an inversion, which with time reversal keeps every level twofold, so no band's spins are split.", "Coordinates of k are in the reciprocal axes of the conventional cell."], "caution": "The crystal's structure or ground state is in some doubt; see the notes after the results.", "structure": {"cell": {"a": 15.451, "b": 3.609, "c": 9.817, "beta": 102.91}, "sites": [["Sc", "4i", 0.0717, 0, 0.2361], ["Sc", "4i", 0.4118, 0, 0.0397], ["Br", "4i", 0.0968, 0, 0.7506], ["Br", "4i", 0.3637, 0, 0.5714], ["Cl", "4i", 0.1942, 0, 0.1066]], "relaxed_in": "r²SCAN+rVV10", "starting_structure": "a calculated one from the Open Quantum Materials Database"}, "values": {"r²SCAN_gap_without_the_coupling_eV": 0.78, "r²SCAN_gap_with_the_coupling_eV": 0.78, "valence_top_at": "Γ", "conduction_bottom_at": "near k = (0, 0.44, 0.49)", "valence_spin_splitting_meV": 0, "valence_spin_splitting_coefficient_α_eV_Å": 0, "conduction_spin_splitting_meV": 0, "conduction_spin_splitting_coefficient_α_eV_Å": 0}, "ground_state": {"method": "r²SCAN+rVV10", "program": "dft", "energy_above_hull_meV_per_atom": 2, "magnetic_order": "none"}, "notes_on_the_results": {"notes": ["Without the coupling, neither edge is a threefold level that lies clear of the other bands, so no split-off energy is given.", "The remaining notes are on the crystal's structure and ground state.", "At its size, the gap in r²SCAN+rVV10 is typically 20 to 40% too narrow, by our tests, and can be under half the real one."]}, "run_times": {"this_property": ["r²SCAN single point, 2 runs (10 atoms): 8 s (40 k-points) and 16 s (144 k-points) on 4 vCPUs (Intel Xeon).", "r²SCAN single point with band energies (10 atoms, 108 k-points, bands at 139 k-points): 16 s on 16 vCPUs (Intel Xeon).", "r²SCAN single point with band energies, 2 runs (10 atoms, 108 k-points): 17 s (bands at 20 k-points) and 19 s (bands at 15 k-points) on 4 vCPUs (Intel Xeon).", "r²SCAN+SOC single point with band energies (10 atoms, 60 k-points, with a search for the band edges over many further k-points): 8 s on 16 vCPUs (Intel Xeon).", "Together these used 10 vCPU-minutes."]}}